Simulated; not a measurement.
{"molecule": "NFCl2", "what": "The cross section and rate for the ionisation of dichlorofluoroamine by electrons, with its polarisability, in the gas", "formula": "Cl2FN", "about": "Each species is calculated as one molecule in vacuum, in its lowest form found. Molecules are chosen to fill series, and some have never been made.", "series": ["The ions of MFCl2, in the gas", "The ions of NCl2X, in the gas", "The ions of NFX2, in the gas", "The ions of NF₃₋ₙClₙ, in the gas", "The ions of NFClₙ, in the gas"], "method": {"structure": "The lowest form found of the neutral, a singlet, from starts that the learned potential OrbMol-v2 proposed. It was relaxed in ωB97X-D3(BJ), in PySCF.", "cross_section": "The binary-encounter-Bethe (BEB) model of Kim and Rudd (Phys. Rev. A 50, 3954), a formula with no fitted constant, on the binding and kinetic energies of Hartree–Fock orbitals from PySCF 2.15.1. Those are in def2-TZVP. The level with the largest share (94%) of the orbital that ωB97X-D3(BJ)'s ion lacks is moved to ωB97M-V's vertical ionisation energy, as is any that lies above that, and the others keep Hartree–Fock's energies, which are often too deep. The rates depend strongly on those levels, so they're rougher than the peak. It's the total over all the ions that a collision gives, but leaves out excitation followed by autoionisation. Orbitals of like energies are listed together. Atoms beyond Ne have that basis uncontracted, and SBKJC core potentials, after Huo and Kim (Chem. Phys. Lett. 319, 576). Ionisation from those cores is left out.", "on_G₀W₀'s_levels": "The same sum, on ωB97X-D3(BJ)'s orbitals in that basis, with their binding energies from PySCF's G₀W₀ (density-fitted, by analytic continuation), and with no level moved. Each estimates a band of the photoelectron spectrum, without spin–orbit coupling, though beyond about 20 eV a real band often breaks up into satellites. Levels that DFT puts deeper than 40 eV only keep DFT's energies, and are marked so. A level's make-up is Löwdin's, in the free atoms' orbitals.", "dipole_and_polarisability": "ωB97M-V without its VV10 term, in PySCF, with all electrons in x2c-TZVPPall and diffuse functions. The polarisability is the electronic part alone, from the dipole in small static fields."}, "checks_against_measurements": ["On 13 measured peak cross sections of main-group molecules (etchants, CO2 and halides of Si, Ga, Ge and Sn), BEB on Hartree–Fock's levels is off by a mean of 1.54 Å² (20.6%), and it misses the limits that were set beforehand (20% in values, 50% in their differences, and 85% of those with the right sign). Its mean signed error is -9.8%, and its largest is 3.71 Å². Its differences between related molecules are 38% off, and 10 of the 11 that are clearly not zero have the right sign. On those 13, BEB on G₀W₀'s levels is off by 22.7%, and misses the limits too. On 7 more (alcohols, oxides of nitrogen and C2H2), which are too few to judge, the two are off by 12.5% and 20.6%, or 16.1% and 19.5% with a rough value for SiMe4.", "The rates, and the cross sections away from the peak, aren't checked.", "On 240 measured photoelectron bands up to 20 eV, of 50 small closed-shell molecules with no metal (matched in order), G₀W₀ is off by a mean of 0.24 eV (1.6%) and at most 1.0 eV, which passes the limit of 3% that was set beforehand. On 58 measured first bands of closed shells, many with heavy atoms, G₀W₀ is off by a mean of 0.15 eV (1.3%) and at most 0.5 eV, which passes the limit of 3% that was set beforehand. Radicals' aren't checked.", "On 16 measured polarisabilities (of hydrides, halides, three metallocenes and OsO4), ωB97M-V is off by a mean of 0.31 Å³ (3.6%), which passes the limit of 6% that was set beforehand, as do its trends. Its mean signed error is -2.2%, and its largest is 0.93 Å³. Its differences between related molecules are 11% off, and 23 of the 23 that are clearly not zero have the right sign."], "vertical_ionisation_energy_eV": {"ωB97M-V": 11.11, "PBE0-D3(BJ)": 10.99, "r²SCAN-D4": 10.84, "B2GP-PLYP-D3(BJ)": 11.14, "CCSD(T)": 11.2}, "Hartree–Fock_orbitals_[binding_eV,kinetic_eV,electrons]": [[12.2, 42.5, 2, "moved to the ionisation energy"], [12.9, 26.8, 2], [13.5, 27.6, 2], [14.1, 30.5, 2], [16.2, 46.7, 2], [16.6, 52.8, 2], [20.0, 59.3, 2], [20.5, 67.9, 4], [26.6, 47.1, 2], [31.0, 17.7, 2], [35.1, 42.2, 2], [45.5, 96.0, 2], [430.0, 602.6, 2], [717.3, 1013.5, 2]], "BEB_cross_section_Å²": {"12 eV": 0.0757, "15 eV": 0.652, "20 eV": 2.21, "30 eV": 4.85, "50 eV": 7.37, "70 eV": 8.13, "100 eV": 8.18, "200 eV": 6.79, "500 eV": 4.12, "1000 eV": 2.53}, "its_peak": {"eV": 86, "Å²": 8.25}, "BEB_rate_coefficient_for_Maxwellian_electrons_m³_per_s": {"kT = 2 eV": {"value": 9.1e-17, "with_the_methods'_highest_and_lowest_ionisation_energies": [8.8e-17, 1e-16]}, "kT = 3 eV": {"value": 9.7e-16, "with_the_methods'_highest_and_lowest_ionisation_energies": [9.5e-16, 1e-15]}, "kT = 5 eV": {"value": 7.8e-15, "with_the_methods'_highest_and_lowest_ionisation_energies": [7.7e-15, 8e-15]}, "kT = 10 eV": {"value": 4.7e-14, "with_the_methods'_highest_and_lowest_ionisation_energies": [4.7e-14, 4.8e-14]}}, "on_G₀W₀'s_levels": {"G₀W₀_levels_[binding_eV,kinetic_eV,electrons,make-up]": [[11.3, 48.4, 2, "51% Cl 3p, 30% N 2p"], [12.3, 27.4, 2, "99% Cl 3p"], [12.8, 30.5, 2, "94% Cl 3p"], [13.3, 35.2, 2, "85% Cl 3p"], [14.6, 48.9, 2, "55% Cl 3p, 32% F 2p"], [15.2, 67.4, 2, "59% F 2p, 30% Cl 3p"], [17.7, 60.6, 2, "52% F 2p, 30% N 2p"], [18.3, 48.8, 2, "32% F 2p, 30% Cl 3p"], [18.8, 59.9, 2, "39% F 2p, 26% N 2p"], [23.4, 50.4, 2, "46% Cl 3s, 20% N 2s"], [26.9, 18.1, 2, "80% Cl 3s"], [30.2, 44.5, 2, "40% Cl 3s, 29% N 2s"], [39.2, 93.2, 2, "71% F 2s"], [398.2, 601.8, 2, "100% N 1s", "DFT's"], [675.3, 1012.8, 2, "100% F 1s", "DFT's"]], "BEB_cross_section_Å²": {"12 eV": 0.0502, "15 eV": 0.818, "20 eV": 2.65, "30 eV": 5.56, "50 eV": 8.31, "70 eV": 9.09, "100 eV": 9.09, "200 eV": 7.49, "500 eV": 4.53, "1000 eV": 2.78}, "its_peak": {"eV": 83, "Å²": 9.19}, "BEB_rate_coefficient_for_Maxwellian_electrons_m³_per_s": {"kT = 2 eV": 1.1e-16, "kT = 3 eV": 1.2e-15, "kT = 5 eV": 9.2e-15, "kT = 10 eV": 5.5e-14}, "agreement": "Its first level, at 11.32 eV, is 2% above ωB97M-V's vertical ionisation energy. Its peak is 11% above that on Hartree–Fock's levels, and its rate at kT = 3 eV is 19% above theirs."}, "in_ωB97M-V": {"dipole_moment_D": 0.84, "mean_polarisability_Å³": 6.53}, "atoms_in_ωB97X-D3(BJ)_Å": "N 0.000 0.000 0.000; F 1.102 -0.688 -0.503; Cl 0.526 1.651 0.101; Cl -0.195 -0.605 1.615", "run_times": ["ωB97X-D3(BJ) relaxations of a neutral species, with its vibrations, and its single points in four functionals and with spin–orbit coupling, and its ions at that structure, its Hartree–Fock orbitals and its dipole in small fields, in PySCF (4 atoms): 123 s on 4 vCPUs (AMD EPYC).", "ωB97X-D3(BJ) single points of a neutral and its cation, with the neutral's Hartree–Fock orbitals and G0W0 levels, in PySCF (4 atoms): 28 s on 4 vCPUs (Intel Xeon)."]}